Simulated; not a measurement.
{"formula": "Ba3Sr7In4", "space_group": "C2/m", "property": "relaxed structure and formation energy", "method": {"name": "r²SCAN", "program": "dft", "known_error": "On alloys and other crystals with few anions or none in our tests, it missed measured formation enthalpies by 0.05 eV per atom and volumes by 1.5% on average. Its competing phases and elements may have used any of our builds. Put on one zero, their energies agreed within 0.13 meV per atom in nine of ten, but about one magnetic run in fifty ended in another state."}, "notes": ["A learned potential took the relaxation's first steps, and DFT finished it. No distortion of lower symmetry was looked for, except any that an order of spins or orbitals brings, so the crystal may be unstable against one.", "The hull is built from a list of measured and predicted phases of these elements, in the same method. Most of those were relaxed by a learned potential and then loosely by DFT, which in a few left the potential's cell as it was.", "The states at the Fermi level are averaged over about 0.1 eV.", "A label such as Ba1 counts that element's sites, in the structure's order.", "The formation energy is relative to bcc Ba, fcc Sr (ferromagnetic in r²SCAN, unlike the real metal; the moments lower that metal by about 8 meV per Sr atom) and tetragonal In.", "Our list of phases has no other structure of this formula, so none was compared."], "caution": "Some of these results are doubtful; see the notes after them.", "values": {"formation_energy_eV_per_atom": -0.337, "energy_above_hull_meV_per_atom": 56, "cohesive_energy_eV_per_atom": 2.36, "band_gap_eV": 0.0, "states_at_fermi_level_per_eV_per_atom": 0.67, "unenhanced_sommerfeld_coefficient_mJ_per_K2_per_mol_of_atoms": 1.57, "density_g_per_cm3": 3.98, "volume_Å3_per_atom": 44.19, "magnetic_order": "ferromagnetic", "kind_of_order_is_decided_in_this_method": false, "net_moment_μB_per_formula_unit": 1.94, "dimensions_of_bonding": 3, "is_polar": false, "nearest_neighbours_Å": {"Sr–In": 3.43, "Ba–In": 3.73}, "neighbours": {"Ba1": "6 In (2 at 3.82 and 4 at 4.40 Å), 6 Sr (2 at 4.23 and 4 at 4.57 Å) and 2 Ba at 4.65 Å", "Ba2": "4 In (2 at 3.73 and 2 at 4.25 Å), 8 Sr at 3.93 to 4.58 Å and 1 Ba at 4.65 Å", "Sr1": "2 In at 3.60 Å (180° apart), 4 Ba at 4.24 Å and 6 Sr (4 at 4.27 and 2 at 4.44 Å)", "Sr2": "4 In (1 at 3.45, 2 at 3.51 and 1 at 4.00 Å), 5 Sr (2 at 3.73, 2 at 3.88 and 1 at 4.44 Å) and 2 Ba at 3.97 and 4.23 Å", "Sr3": "4 In (1 at 3.43, 1 at 3.45 and 2 at 3.66 Å), 3 Sr (1 at 3.75 and 2 at 4.17 Å) and 5 Ba (2 at 3.93, 1 at 4.19 and 2 at 4.57 Å)", "Sr4": "3 In (2 at 3.44 and 1 at 3.49 Å), 6 Sr (3 at 3.73 to 3.75 and 3 at 4.27 to 4.60 Å) and 2 Ba at 4.11 and 4.58 Å", "In1": "7 Sr at 3.44 to 4.00 Å and 3 Ba (1 at 3.82 and 2 at 4.25 Å)", "In2": "5 Sr at 3.43 to 3.51 Å and 4 Ba (2 at 3.73 and 2 at 4.40 Å)"}, "lowest_mixture_of_other_formulas": [{"formula": "Sr28In11", "space_group": "Imm2", "share_of_atoms": 0.696, "formation_energy_eV_per_atom": -0.388, "structure_is_from": "the Materials Project"}, {"formula": "Ba28In11", "space_group": "Imm2", "share_of_atoms": 0.287, "formation_energy_eV_per_atom": -0.395, "structure_is_by_analogy": true}, {"formula": "BaIn", "space_group": "Cmcm", "share_of_atoms": 0.017, "formation_energy_eV_per_atom": -0.579, "structure_is_from": "the Materials Project"}], "energy_above_that_mixture_meV_per_atom": 56}, "structure": {"cell": {"a": 19.72, "b": 5.891, "c": 13.803, "beta": 129.49}, "sites": [["Ba", "2a", 0, 0, 0], ["Ba", "4i", 0.3052, 0, 0.2709], ["Sr", "2c", 0, 0, 0.5], ["Sr", "4i", 0.1725, 0, 0.3974], ["Sr", "4i", 0.3114, 0, 0.9729], ["Sr", "4i", 0.4737, 0, 0.6987], ["In", "4i", 0.0897, 0, 0.8232], ["In", "4i", 0.3069, 0, 0.7206]], "relaxed_in": "r²SCAN", "before_relaxation": {"source": "a calculated one from the Alexandria database", "space_group": "C2/m", "cell": {"a": 20.474, "b": 5.717, "c": 13.227, "beta": 125.56}, "sites": [["Ba", "2a", 0, 0, 0], ["Ba", "4i", 0.3062, 0, 0.2909], ["Sr", "2c", 0, 0, 0.5], ["Sr", "4i", 0.1684, 0, 0.4151], ["Sr", "4i", 0.3085, 0, 0.9676], ["Sr", "4i", 0.4908, 0, 0.7218], ["In", "4i", 0.1047, 0, 0.8281], ["In", "4i", 0.3259, 0, 0.7285]]}}, "notes_on_the_results": {"notes": ["The magnetic order is undecided, since a rougher run with opposed spins, which are slight within the atomic spheres, ended near or below parallel spins and wasn't followed up. DFT often gives a metal weak moments that the real one lacks, so this one's may not be real."]}, "run_times": {"relaxation_and_ground_state": ["The learned potential PET-MAD, first guess at the structure, which DFT may not use (14 atoms): 14 s on 4 vCPUs (AMD EPYC).", "r²SCAN single point, 2 runs (14 atoms): 24 s (60 k-points, light settings) and 74 s (24 k-points, spin-polarised) on 4 vCPUs (AMD EPYC).", "r²SCAN single point, 22 runs (spin-polarised, light settings): from 17 s (14 atoms, 72 k-points) to 85 s (14 atoms, 60 k-points) on 16 vCPUs (AMD EPYC), summing to 15 min.", "r²SCAN relaxation, 9 runs (spin-polarised): from 30 s (14 atoms, 81 k-points, 2 steps) to 6.1 min (28 atoms, 36 k-points, 11 steps) on 16 vCPUs, summing to 26 min.", "r²SCAN single point with band energies, 3 runs (14 atoms, 160 k-points, spin-polarised): from 60 s (bands at 48 k-points) to 80 s (bands at 138 k-points) on 16 vCPUs (AMD EPYC), summing to 3.5 min.", "Together these used 12 vCPU-hours."]}}